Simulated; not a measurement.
{"formula": "NH4Cl", "space_group": "P-43m", "property": "relaxed structure and ground state", "method": {"name": "optB86b-vdW", "program": "VASP 6.6.1", "in_general": "The crystal is relaxed with density functional theory in VASP, a plane-wave PAW code, using optB86b-vdW, a nonlocal van der Waals functional, with spin. DFT starts from a learned potential's guess (PET-MAD or PET-OMat) where that lies near the starting structure, and from the starting structure too where the guess goes far. A few collinear magnetic orders are tried wherever a moment survives, and the relaxation keeps the starting symmetry unless such an order lowers it. All this is at 0 K, for perfectly ordered crystals, without zero-point energy, spin–orbit coupling or a Hubbard U. VASP gives the energies, forces and stresses, and our own optimiser moves the atoms and the cell, with the stress corrected for the finite cutoff.", "caveats": ["At room temperature it is cubic, with its NH₄ ions in two orientations at random. This is the cubic form that it takes when cold, in which they all have the same."]}, "structure": {"cell": {"a": 3.813}, "sites": [["N", "1a", 0, 0, 0], ["H", "4e", 0.1582, 0.1582, 0.1582], ["Cl", "1b", 0.5, 0.5, 0.5]], "relaxed_in": "optB86b-vdW", "starting_structure": "a calculated one from the Materials Project", "before_relaxation": {"space_group": "P-43m", "cell": {"a": 3.809}, "sites": [["N", "1a", 0, 0, 0], ["H", "4e", 0.1567, 0.1567, 0.1567], ["Cl", "1b", 0.5, 0.5, 0.5]]}}, "values": {"volume_Å3_per_atom": 9.24, "density_g_per_cm3": 1.6, "formation_energy_eV_per_atom": -0.653, "band_gap_eV": 5.14, "least_direct_gap_eV": 5.14, "magnetic_order": "none"}, "notes_on_the_results": {"notes": ["Relaxed NH₄Cl: space group P-43m, 6 atoms in the primitive cell, 9.24 Å³ per atom, 1.60 g/cm³", "Neighbours: N has 4 H at 1.05 Å. H has 1 N at 1.05 Å, and faces 1 Cl at 2.26 Å (N–H···Cl 180°). Cl has 4 H at 2.26 Å.", "The strongest bonds, judged by their lengths, form separate NH₄ groups and single Cl atoms, and the shortest contact between those is H–Cl at 2.26 Å. Between atoms other than H it is N–Cl at 3.30 Å.", "Formation energy: −0.653 eV per atom, from N₂ molecules, H₂ molecules and Cl₂ molecules.", "Magnetism: no moments survive from a start with parallel spins.", "Band gap (optB86b-vdW): 5.14 eV, direct, at Γ."]}, "run_times": {"this_calculation": ["VASP, optB86b-vdW single point (6 atoms, 5×5×5 k-mesh, spin-polarised, light settings): 10 s on 16 vCPUs (AMD EPYC).", "The learned potential PET-OMat, finite-difference Hessian to precondition DFT's relaxation, 2 runs (6 atoms): 6 s each on 4 vCPUs (Intel Xeon).", "VASP, optB86b-vdW relaxation, 2 runs (6 atoms): 23 s (5×5×5 k-mesh, 4 steps) and 23 s (500 k-points, 3 steps) on 16 vCPUs (AMD EPYC).", "VASP, optB86b-vdW single point with band energies (6 atoms, 256 k-points, bands at 75 k-points): 17 s on 16 vCPUs (AMD EPYC).", "Together these used 20 vCPU-minutes."]}}